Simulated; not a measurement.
{"formula": "ScCoPdZn", "space_group": "F-43m", "property": "magnetic ordering temperature, exchange couplings and magnons", "method": {"name": "r²SCAN linear response, with a classical Monte Carlo", "program": "The DFT code and UppASD 6.0.2"}, "notes": ["The spins are turned slightly, with all the electrons free to relax, and the energy is mapped on E = −Σ J e·e over pairs of unit vectors, so a positive J favours parallel spins.", "The model leaves out anisotropy, which can hold a collinear order against a small gain.", "The Curie–Weiss temperature is much rougher than an ordering temperature, and can have the wrong sign where couplings compete.", "A coupling's neighbours are the number of such pairs that an atom of its first site has, on average.", "The remaining notes are on the crystal's structure and ground state.", "r²SCAN puts the magnetic metals Cr, Fe and Co too low in energy beside many of their compounds, so one that has been made can seem unstable, most of all where that element is among its competing phases.", "r²SCAN can give a metal moments that are too large, or that the real one lacks, and can choose the wrong order."], "caution": "Some of these results are doubtful; see the notes after them.", "structure": {"cell": {"a": 6.181}, "sites": [["Sc", "4a", 0, 0, 0], ["Co", "4c", 0.25, 0.25, 0.25], ["Pd", "4d", 0.75, 0.75, 0.75], ["Zn", "4b", 0.5, 0.5, 0.5]], "relaxed_in": "r²SCAN", "starting_structure": "a calculated one from the Open Quantum Materials Database"}, "values": {"neel_temperature_K": null, "mean_field_temperature_K": null, "curie_weiss_temperature_K": -68, "model_keeps_the_order": false, "magnon_bandwidth_meV": null, "mean_spins_by_hirshfeld_partitioning_μB": {"Co": 1.39}, "chief_couplings": [{"pair": "Co–Co", "distance_Å": 4.37, "neighbours": 12, "spins": "67% opposed", "J_meV": -6.1}, {"pair": "Co–Co", "distance_Å": 6.18, "neighbours": 4, "spins": "parallel", "J_meV": 14.3}, {"pair": "Co–Co", "distance_Å": 6.18, "neighbours": 2, "spins": "opposed", "J_meV": -5.6}, {"pair": "Co–Co", "distance_Å": 7.57, "neighbours": 24, "spins": "33% opposed", "J_meV": 0.6}, {"pair": "Co–Co", "distance_Å": 8.74, "neighbours": 8, "spins": "opposed", "J_meV": -1.2}, {"pair": "Co–Co", "distance_Å": 8.74, "neighbours": 4, "spins": "parallel", "J_meV": -0.3}, {"pair": "Co–Co", "distance_Å": 12.36, "neighbours": 4, "spins": "parallel", "J_meV": 1.9}, {"pair": "Co–Co", "distance_Å": 12.36, "neighbours": 2, "spins": "parallel", "J_meV": -0.5}]}, "ground_state": {"method": "r²SCAN", "program": "dft", "energy_above_hull_meV_per_atom": 99, "magnetic_order": "antiferromagnetic"}, "notes_on_the_results": {"notes": ["In this calculation it is a metal. The spins of Co are given the atoms' own moments, by Hirshfeld's partitioning, since the DFT code's figure for the moment that turns with each is much smaller, or of the other sign. The magnons depend on that choice, and are rough.", "All of one atom's couplings add up to: Co +114 meV. In such a sum each counts as positive where it favours this order. The model fades them out between 12 and 24 Å, and each sum is of the faded ones, though the chief couplings are given whole. Pairs that the crystal's symmetry relates have different couplings in this order, which no Heisenberg model on a rigid lattice would give. One cause may be that the order strains the cell, so that the pairs' lengths differ from those listed by up to 0.23 Å. The couplings are therefore averaged for all but the magnons, and then add up to: Co +56.1 meV. In the model, parallel spins lie 37 meV per spin above this order, with the structure held.", "Cooled in UppASD, the model ends in another collinear order, 1.6 meV per spin below this order. That gain is 5.5% of the cooled state's energy. In that state the Co–Co pairs at 4.37 Å that are opposed in this order have a mean cosine of 0.00, and the Co–Co pairs at 4.37 Å that are parallel in this order have a mean cosine of −1.00.", "In a classical Monte Carlo (UppASD) the cooled state orders at 138 K, against 230 K in mean field. Since that state isn't the collinear order that was calculated, neither of its temperatures is given as a value. Couplings from small turns may not hold so far from the calculated order, so they suggest only that turning some spins would lower it.", "The response is on a k-mesh of 432 points, with a smearing of 0.1 eV.", "A metal's distant couplings converge slowly. In our test on 142 metals of up to 16 atoms, by the force theorem, a k-mesh 1.5 times as fine, with the couplings faded out by 36 Å, changed the mean-field temperature by a median 1%. It changed those stiffnesses and magnon speeds that we would give as values by a median 3%, and one in ten by over 14%, and it reversed the order's stability against small turns in 9 of the metals.", "The remaining notes are on the crystal's structure and ground state.", "In its magnetic order, a distortion strains the crystal by up to 1.9%, which is averaged out in the structure that is given."]}, "run_times": {"this_property": ["r²SCAN single point (16 atoms, 75 k-points, spin-polarised, light settings): 20 s on 4 vCPUs (AMD EPYC).", "r²SCAN single point with exchange couplings (16 atoms, 432 k-points, spin-polarised): 25 min on 16 vCPUs (Intel Xeon).", "UppASD, classical Heisenberg Monte Carlo temperature scan with the model's ground state and spin waves (4 spins and 1,916 couplings per cell, supercells of some thousands of spins): 9.2 min on 2 vCPUs (AMD EPYC).", "Together these used 7.1 vCPU-hours."]}}